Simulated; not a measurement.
{"material": "amorphous Sn₅₅In₂₆Al₁₉ oxide", "family": "amorphous oxide semiconductors", "design": {"base": "Sn", "second": "Al", "second_percent": 19, "third": "In", "third_percent": 26, "fourth": null, "fourth_percent": 0}, "nominal_atomic_percent": {"Al": 6.85, "In": 9.37, "O": 63.96, "Sn": 19.82}, "method": "One cell of this glass, which learned potentials quenched from the melt and DFT then relaxed. One cell's values scatter about the glass's. Springs kept the hot anions from pairing. So fast a quench leaves more disorder than a real glass has, and the composition may really crystallise or unmix. VASP then calculated the cells in r²SCAN+rVV10 at one k-point, without spin. A cell counts as relaxed if no force is over 0.15 eV/Å. A learned potential proposes how the ions follow a strain or a field, and directions in which it slides are pinned. That can leave one cell's modulus a fifth too high. The moduli are Voigt's averages, an upper bound. Neighbours are counted within 1.32 times the cation's usual distance to its three nearest anions, and their means are over the cations. The mean bond length averages each kind of bond's median. The formation energy is from the elements' crystals and molecules, whose runs had their own cutoff and k-meshes, with no correction. The electrons' responses are plain r²SCAN's. ε∞ is from our DFT code, by perturbation theory on a 3×3×3 mesh, with the cells as VASP had relaxed them. The ions' part of κ is VASP's, with Born charges from a finite field at one k-point. The spectrum is VASP's, of independent electrons on a 3×3×3 mesh, with the empty bands raised by HSE06's shift. Tauc's line is fitted where α is 30,000 to 200,000 per cm, and no gap is given where it ends well below the cells' lowest transitions. The index is at 633 nm, from our DFT code's ε∞, with that spectrum's dispersion.", "check_against_measurements": {"summary": "Against measurements on dense films and bulk glasses of oxides and oxynitrides, this method's mean error, and its root-mean-square error in a change, were: density 1% low and 5% (45 cases); Young's modulus 18% low and 21% (29 cases); index 1% high and 3% (34 cases); dielectric constant κ 3% low and 37% (76 cases); Tauc gap 13% low and 23% (31 cases, and 1 with no value). Over amorphous materials of all sorts, they were 1% high and 2% for 50 bond lengths, and 1% high and 13% for 53 coordination numbers. No formation energy or thermal conductivity was compared. Those cases had ε∞ from VASP's finite field at one k-point, so the index and κ with our DFT code's ε∞ haven't been compared with measurements.", "properties": {"density": {"bar": "met", "least_change_taken_as_resolved": "12%"}, "Young's modulus": {"bar": "missed, with an error in a change of 21% (23% among films), against a bar of 11% and 64% for predicting no change", "least_change_taken_as_resolved": "26%"}, "refractive index": {"bar": "missed, with an error in a change of 4.1% among films, against a bar of 3.5% and 19% for predicting no change", "least_change_taken_as_resolved": "7%"}, "dielectric constant κ": {"bar": "missed, with an error in a change of 37% (45% among films), against a bar of 15% and 90% for predicting no change", "least_change_taken_as_resolved": "57%"}, "mean bond length": {"bar": "missed, with an error in a change of 2.7% among films, against a bar of 2% and 22% for predicting no change", "least_change_taken_as_resolved": "4%"}, "mean coordination number": {"bar": "missed, with an error in a change of 13% (15% among films), against a bar of 10% and 69% for predicting no change", "least_change_taken_as_resolved": "17%"}}}, "atoms_in_the_cell": {"Al": 7, "In": 9, "O": 64, "Sn": 20}, "density_g_per_cm3": 6.191, "youngs_modulus_gpa": 134.741, "mean_coordination": 5.611, "mean_bond_length_angstrom": 2.052, "formation_energy_ev_per_atom": -2.004, "static_dielectric_constant": 14.565, "refractive_index": 2.082, "tauc_gap_ev": 2.43, "bulk_modulus_gpa": 123.569, "shear_modulus_gpa": 51.105, "electronic_dielectric_constant": 4.133, "hse06_gap_between_levels_at_gamma_ev": 1.874, "failures": [], "structure_from_the_learned_potential": {"cubic_cell_side_angstrom": 10.761, "positions_angstrom": {"Al": [[10.159, 9.924, 3.283], [10.298, 0.39, 6.245], [6.966, 9.462, 10.002], [4.345, 6.744, 2.13], [7.75, 3.776, 4.669], [5.282, 0.663, 5.196], [7.647, 1.481, 7.158]], "In": [[2.558, 6.199, 6.602], [0.269, 3.508, 4.29], [2.128, 1.712, 6.041], [8.305, 1.761, 10.727], [4.68, 0.899, 9.69], [9.816, 6.507, 5.316], [2.655, 9.371, 4.664], [2.785, 9.109, 0.831], [7.435, 4.598, 9.463]], "O": [[3.073, 4.4, 7.536], [3.26, 8.162, 2.905], [7.097, 9.543, 3.419], [1.959, 0.268, 1.394], [7.148, 1.648, 1.82], [2.806, 5.744, 2.46], [7.842, 5.504, 5.039], [4.405, 2.149, 5.753], [2.283, 3.645, 5.089], [6.467, 8.982, 8.406], [3.844, 3.222, 2.682], [6.768, 8.897, 0.914], [9.847, 3.001, 0.7], [4.055, 5.949, 4.842], [0.693, 2.4, 7.731], [6.214, 8.033, 5.899], [9.942, 7.258, 9.912], [6.816, 6.628, 9.69], [8.433, 2.783, 8.791], [5.925, 6.938, 3.059], [3.405, 2.025, 8.413], [0.368, 4.685, 8.889], [4.422, 10.441, 1.149], [5.176, 0.805, 3.435], [10.505, 4.671, 6.0], [9.024, 3.569, 3.453], [6.175, 3.778, 3.671], [1.135, 7.73, 0.961], [1.222, 6.89, 5.115], [5.387, 4.283, 9.209], [2.617, 0.643, 4.165], [10.0, 0.442, 10.708], [8.632, 5.442, 8.012], [3.761, 9.833, 8.759], [8.177, 2.899, 6.161], [10.182, 0.768, 2.726], [6.634, 0.378, 10.336], [2.752, 5.181, 10.205], [0.159, 1.736, 5.334], [4.977, 5.198, 1.108], [9.592, 10.138, 4.967], [8.686, 7.818, 4.155], [8.347, 6.205, 1.41], [4.377, 6.878, 8.068], [8.937, 8.016, 6.746], [1.27, 2.929, 2.511], [4.525, 2.189, 0.631], [1.273, 9.56, 9.931], [1.53, 7.212, 8.345], [6.057, 1.738, 8.001], [8.616, 9.21, 9.567], [1.19, 10.461, 6.717], [9.44, 8.985, 1.869], [6.914, 0.338, 5.817], [4.392, 10.114, 5.863], [7.476, 3.81, 0.578], [5.634, 4.422, 6.095], [1.857, 2.654, 0.028], [4.157, 7.52, 0.47], [0.542, 5.153, 0.902], [0.868, 8.981, 3.528], [2.934, 8.316, 6.502], [10.596, 5.671, 3.307], [9.045, 0.491, 7.403]], "Sn": [[7.847, 9.273, 5.394], [0.382, 1.554, 1.234], [9.471, 4.661, 1.792], [4.846, 8.734, 7.322], [5.847, 3.377, 1.653], [6.287, 10.638, 1.957], [8.356, 7.42, 8.553], [1.905, 9.197, 8.093], [4.73, 6.104, 9.904], [4.842, 3.28, 7.554], [1.937, 3.403, 8.931], [3.449, 1.178, 2.367], [4.189, 3.895, 4.584], [7.744, 7.801, 2.366], [1.324, 7.057, 3.016], [6.042, 6.271, 5.004], [9.803, 3.692, 7.558], [0.902, 6.284, 10.042], [10.218, 9.16, 0.019], [2.347, 4.179, 1.312]]}}, "structure_relaxed_by_dft": {"cubic_cell_side_angstrom": 10.741, "positions_angstrom": {"Al": [[10.146, 9.923, 3.27], [10.278, 0.384, 6.229], [6.956, 9.457, 9.981], [4.335, 6.733, 2.138], [7.743, 3.759, 4.66], [5.274, 0.667, 5.192], [7.636, 1.476, 7.162]], "In": [[2.543, 6.172, 6.577], [0.266, 3.486, 4.264], [2.132, 1.706, 6.042], [8.291, 1.75, 10.701], [4.663, 0.897, 9.678], [9.793, 6.494, 5.31], [2.649, 9.346, 4.647], [2.787, 9.095, 0.82], [7.429, 4.578, 9.442]], "O": [[3.069, 4.389, 7.525], [3.266, 8.154, 2.896], [7.058, 9.526, 3.431], [1.96, 0.264, 1.384], [7.132, 1.652, 1.812], [2.792, 5.737, 2.46], [7.836, 5.483, 5.043], [4.406, 2.156, 5.74], [2.271, 3.647, 5.089], [6.459, 8.961, 8.39], [3.842, 3.222, 2.684], [6.754, 8.893, 0.912], [9.831, 2.997, 0.681], [4.047, 5.948, 4.817], [0.682, 2.378, 7.731], [6.205, 8.013, 5.894], [9.922, 7.233, 9.885], [6.804, 6.606, 9.679], [8.412, 2.758, 8.764], [5.921, 6.911, 3.051], [3.388, 2.002, 8.381], [0.362, 4.671, 8.871], [4.418, 10.432, 1.15], [5.164, 0.823, 3.434], [10.485, 4.652, 5.975], [9.0, 3.559, 3.431], [6.167, 3.781, 3.674], [1.123, 7.722, 0.954], [1.21, 6.877, 5.103], [5.38, 4.263, 9.203], [2.61, 0.642, 4.166], [9.977, 0.429, 10.688], [8.615, 5.433, 7.982], [3.751, 9.806, 8.749], [8.157, 2.884, 6.151], [10.177, 0.789, 2.72], [6.624, 0.391, 10.304], [2.756, 5.165, 10.177], [0.159, 1.737, 5.333], [4.955, 5.189, 1.117], [9.569, 10.126, 4.945], [8.654, 7.797, 4.155], [8.35, 6.216, 1.397], [4.381, 6.856, 8.047], [8.926, 8.011, 6.743], [1.293, 2.913, 2.499], [4.511, 2.206, 0.622], [1.263, 9.548, 9.901], [1.527, 7.195, 8.329], [6.043, 1.731, 7.992], [8.605, 9.192, 9.554], [1.183, 10.435, 6.697], [9.415, 8.978, 1.872], [6.899, 0.34, 5.819], [4.383, 10.101, 5.861], [7.475, 3.828, 0.595], [5.617, 4.433, 6.102], [1.857, 2.639, 0.018], [4.146, 7.505, 0.47], [0.55, 5.135, 0.9], [0.866, 8.969, 3.512], [2.926, 8.291, 6.483], [10.562, 5.658, 3.293], [9.021, 0.458, 7.389]], "Sn": [[7.833, 9.266, 5.398], [0.387, 1.552, 1.213], [9.448, 4.652, 1.774], [4.835, 8.713, 7.306], [5.84, 3.379, 1.656], [6.275, 10.625, 1.968], [8.335, 7.405, 8.54], [1.898, 9.176, 8.07], [4.73, 6.094, 9.885], [4.836, 3.272, 7.544], [1.934, 3.389, 8.91], [3.43, 1.188, 2.374], [4.175, 3.897, 4.579], [7.724, 7.794, 2.366], [1.307, 7.041, 3.006], [6.037, 6.252, 5.001], [9.787, 3.683, 7.538], [0.902, 6.266, 10.022], [10.204, 9.129, 0.027], [2.365, 4.171, 1.298]]}}, "run_times": ["r²SCAN response to a field in our DFT code, 4 runs (97 to 100 atoms): 26 to 28 s each on one H100."]}